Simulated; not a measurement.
{"formula": "RbNdMnTe3", "space_group": "Cmcm", "property": "band gap", "method": {"name": "HSE06, without phonons or spin–orbit coupling, but for the values that name the coupling", "program": "our DFT code", "known_error": "In our tests on eight chalcogenides of divalent manganese, HSE06 missed the measured gap by 0.3 eV on average, and was about 1 eV too narrow in the one oxide."}, "notes": ["Whether the gap is direct is judged in the zone of the magnetic cell, which is twice as large as the crystal's primitive cell and folds its bands.", "Real 4f levels can lie within the gap, and absorb light below it.", "That is with the moments along c, and is only an estimate, since a magnet's band edges may be other states in the two methods.", "The remaining notes are on the crystal's structure and ground state.", "Nd is calculated as trivalent, with its 4f electrons held in the core, so their moment and levels are left out. Its PAW file is pslibrary's, regenerated with an added f projector that was set by agreement with VASP.", "The ground state's values with spin–orbit coupling are our DFT code's without it, plus the changes that VASP finds in r²SCAN, since our DFT code can't add it with our PAW files that hold 4f electrons in the core.", "r²SCAN+rVV10 can choose the wrong magnetic order, or give one to a crystal that really has none."], "caution": "The crystal's structure or ground state is in some doubt; see the notes after the results.", "structure": {"cell": {"a": 4.509, "b": 15.88, "c": 11.973}, "sites": [["Rb", "4c", 0, 0.2544, 0.25], ["Nd", "4a", 0, 0, 0], ["Mn", "4c", 0, 0.5381, 0.25], ["Te", "4c", 0, 0.9353, 0.25], ["Te", "8f", 0, 0.3676, 0.5625]], "relaxed_in": "r²SCAN+rVV10", "starting_structure": "a calculated one, made by putting other elements into a structure from the Materials Project or the Crystallography Open Database and relaxing it with the learned potential PET-OMat"}, "values": {"band_gap_eV": 2.08, "gap_type": "indirect", "least_direct_gap_eV": 2.22, "band_gap_with_spin_orbit_eV": 1.88}, "ground_state": {"method": "r²SCAN+rVV10", "program": "our DFT code", "energy_above_hull_meV_per_atom": 2, "band_gap_eV": 1.65, "band_gap_with_spin_orbit_eV": 1.45, "magnetic_order_without_4f_moments": "antiferromagnetic"}, "notes_on_the_results": {"notes": ["The gap with spin–orbit coupling is HSE06's, less the 0.20 eV that the coupling takes from the gap in VASP's r²SCAN on this structure.", "The remaining notes are on the crystal's structure and ground state.", "The ground state's band edges weren't searched for again with spin–orbit coupling, so its gap with that may be too wide."]}, "run_times": {"this_property": ["Our DFT code, HSE06 single point with band energies (24 atoms, 8 k-points, bands at 4 k-points, spin-polarised): 8.3 min on 32 vCPUs (AMD EPYC).", "Our DFT code, PBEsol+U single point (24 atoms, 4 k-points, spin-polarised): 27 s on 4 vCPUs (AMD EPYC).", "Our DFT code, HSE06 single point (24 atoms, 8 k-points, spin-polarised): 4.5 min on 32 vCPUs (AMD EPYC).", "Together these used 6.8 vCPU-hours."]}}